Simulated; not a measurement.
{"formula": "Ca2MnO4", "space_group": "I4/mmm", "property": "magnetocrystalline anisotropy and orbital moments", "method": {"name": "r²SCAN with spin–orbit coupling, in the projected form, by second variation", "program": "dft", "known_error": "On insulators with first-row d³ or high-spin d⁵ ions in our tests, it missed the measured anisotropy by up to 0.35 meV per magnetic atom. On eight of those in the DFT code, second variation missed by up to 0.13 meV, which was half of that crystal's measured value, and gave the wrong sign for one with a tiny anisotropy. r²SCAN has no unique form for spins that can tilt. On 60 random magnets with small cells, in the DFT code but with older PAW data and coarser k-meshes, the spin–orbit part in its multicollinear form, which we trust less, differed from the projected form's by a median of 21%, and had the other sign for 6. In the projected form, second variation came within 10% of self-consistent runs for 56 of the 58 of those that had both."}, "notes": ["In the calculated order, spins are opposed in all of the Mn–Mn pairs at 3.69 Å and in none at 5.22 Å. The real crystal's pattern can be another.", "Spin–orbit coupling is added to the collinear state by second variation. In r²SCAN the spin moments within atomic spheres are Mn ±2.37 μB. This calculation leaves out the U, so its moments and gap differ from the ground state's. Without spin–orbit coupling, and on a rough k-mesh, the gap is about 1.4 eV.", "The anisotropy is for 0 K, and includes the dipolar energy. We haven't tested the orbital moments against measurements.", "The remaining notes are on the crystal's structure and ground state.", "A real form can lie above another if it is made at high pressure or temperature. DFT can also misrank two forms, as r²SCAN puts rutile above anatase, and hcp Co above bcc.", "In our tests on oxides, the gap in r²SCAN with a U missed measured ones by 0.5 eV on average, and was about as often too wide as too narrow.", "r²SCAN+U can choose the wrong magnetic order, or give one to a crystal that really has none."], "caution": "The crystal's structure or ground state is in some doubt; see the notes after the results.", "values": {"anisotropy_constant_MJ_per_m3": 0.075, "anisotropy_energy_meV_per_magnetic_atom": 0.038, "easy_axis": "c", "direction_is_clear_of_the_known_error": false, "orbital_moments_μB": {"spins along c": {"Mn": -0.016}, "spins along [1 −1 0]": {"Mn": -0.013}}}, "structure": {"cell": {"a": 3.692, "c": 11.815}, "sites": [["Ca", "4e", 0, 0, 0.3547], ["Mn", "2a", 0, 0, 0], ["O", "4c", 0, 0.5, 0], ["O", "4e", 0, 0, 0.1628]], "relaxed_in": "r²SCAN+U (U = 1.7 eV on Mn)", "starting_structure": "a calculated one from the Materials Project"}, "ground_state": {"method": "r²SCAN+U", "program": "dft", "energy_above_hull_meV_per_atom": 7, "magnetic_order": "antiferromagnetic"}, "notes_on_the_results": {"notes": ["The easiest direction comes out as c. Spins along [1 −1 0] cost 0.0376 meV per magnetic atom more, and along [110], the hardest, 0.0378. The barrier between the first two is K = 0.075 MJ/m³. K is less than semilocal functionals usually miss by in an insulator, so which direction is easier isn't settled. The order has less symmetry than the crystal, and this is for the domain whose spins are reversed by the shortest step along [1 −1 1] and kept by that along [111].", "In meV per magnetic atom, the energy along [1 −1 0] less that along c is made of +0.0237 from spin–orbit coupling in second variation and +0.0139 from the dipolar fields between the atoms (without a sample's shape). Half the change in each element's spin–orbit energy is Ca −0.0012, Mn +0.0245, O +0.0014. That splits what two elements cause together equally between them, and would add up to the first part if second order were exact.", "Orbital moments are means over a site's atoms, projected on orthogonalised (Löwdin) atomic orbitals, in second variation, and positive where parallel to the atom's spin.", "The dipolar part is summed over the spin density of the run without spin–orbit coupling. It leaves out each atom's field on itself, taking an atom to be all the points that lie nearest to it. With touching spheres as the atoms, it would be +0.0168 meV per magnetic atom, in place of +0.0139.", "In its projected form, r²SCAN sees the spin density only along the direction that is being tested, so a tilt of the spins away from that direction has no exchange field.", "The finest k-mesh has 600 points, with a smearing of 0.05 eV. The directions are compared by their free energies at that smearing. The PAW data and the cutoff, of 594 eV, are the defaults of the DFT code.", "The remaining notes are on the crystal's structure and ground state.", "The crystal lies 7 meV per atom above another structure of this formula, one from the Materials Project in space group I4_1/acd."]}, "run_times": {"this_property": ["r²SCAN single point (14 atoms, 75 k-points, spin-polarised): 19 s on 4 vCPUs (Intel Xeon).", "NumPy and SciPy, dipolar sum over the spin density: 11 s on 4 vCPUs (Intel Xeon).", "r²SCAN single point with force-theorem magnetic anisotropy, continued from the converged state (14 atoms, 75 k-points, 600-point k-mesh for the non-self-consistent bands, spin-polarised): 4.4 min on 4 vCPUs (Intel Xeon).", "Together these used 20 vCPU-minutes."]}}